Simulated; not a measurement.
{"formula": "Mg14MnBi", "space_group": "Amm2", "property": "electric field gradients and quadrupole couplings", "method": {"name": "r²SCAN", "program": "dft", "known_error": "In our tests on 74 crystals, none a known magnet or with a U, 83 quadrupole couplings lay typically 10% from the measured ones, but small ones can be far off, and in four salts with nearly degenerate d orbitals Fe's Mössbauer splittings were mostly 1.6 to 3 times too large."}, "notes": ["The gradients are for atoms at rest. Vzz is the tensor's principal value of largest size. A coupling is the size of eQVzz/h, for the isotope's tabulated quadrupole moment Q (Stone, IAEA, INDC(NDS)-0833, 2021, and for Bi arXiv:2503.19488). A site's number counts its element's sites in the structure's order. The gradients are calculated with harder PAW data than usual, which can change the gradients at elements other than Bi by about a tenth.", "Spin–orbit coupling is left out, which can move the gradients at and beside Bi. In our tests it moved some heavy elements' by next to nothing, and Bi's in Bi₂Se₃ by over half.", "The gradients are those of the magnetic state, whose order, uneven filling of the orbitals or slight distortion can give a site a gradient or an asymmetry that the structure's symmetry forbids. Where it makes a site's atoms differ, the largest is given. An NQR line leaves out the hyperfine field of that order, which would split it.", "The remaining notes are on the crystal's structure and ground state.", "r²SCAN can give a metal moments that are too large, or that the real one lacks, and can choose the wrong order."], "caution": "Some of these results are doubtful; see the notes after them.", "values": {"sites": {"Mg1": {"Vzz_1e21_V_per_m2": 0.15, "asymmetry": 0.39, "isotope": "25Mg", "quadrupole_coupling_size_MHz": 0.721, "highest_NQR_line_MHz": 0.21}, "Mg2": {"Vzz_1e21_V_per_m2": null}, "Mg3": {"Vzz_1e21_V_per_m2": 0.48, "asymmetry": 0.35, "isotope": "25Mg", "quadrupole_coupling_size_MHz": 2.32, "highest_NQR_line_MHz": 0.681}, "Mg4": {"Vzz_1e21_V_per_m2": -0.13, "asymmetry": 0.3, "isotope": "25Mg", "quadrupole_coupling_size_MHz": 0.631, "highest_NQR_line_MHz": 0.186}, "Mg5": {"Vzz_1e21_V_per_m2": null}, "Mg6": {"Vzz_1e21_V_per_m2": 0.97, "asymmetry": 0.56, "isotope": "25Mg", "quadrupole_coupling_size_MHz": 4.68, "highest_NQR_line_MHz": 1.33}, "Mg7": {"Vzz_1e21_V_per_m2": 0.49, "asymmetry": 0.6, "isotope": "25Mg", "quadrupole_coupling_size_MHz": 2.36, "highest_NQR_line_MHz": 0.668}, "Mn": {"Vzz_1e21_V_per_m2": 2.47, "asymmetry": 0.02, "isotope": "55Mn", "quadrupole_coupling_size_MHz": 19.7, "highest_NQR_line_MHz": 5.91}, "Bi": {"Vzz_1e21_V_per_m2": -12.7, "asymmetry": 0.62, "Vzz_axis": "along c", "isotope": "209Bi", "quadrupole_coupling_size_MHz": 130, "highest_NQR_line_MHz": 20.9}}}, "structure": {"cell": {"a": 10.335, "b": 6.312, "c": 11.014}, "sites": [["Mg", "2a", 0, 0, 0], ["Mg", "2a", 0, 0, 0.4995], ["Mg", "4c", 0.2447, 0, 0.6679], ["Mg", "4c", 0.2537, 0, 0.1635], ["Mg", "4d", 0, 0.2488, 0.2503], ["Mg", "4e", 0.5, 0.2503, 0.7493], ["Mg", "8f", 0.2506, 0.2445, 0.9155], ["Mn", "2b", 0.5, 0, 0.0008], ["Bi", "2b", 0.5, 0, 0.5012]], "relaxed_in": "r²SCAN", "starting_structure": "a calculated one from the Alexandria database"}, "ground_state": {"method": "r²SCAN", "program": "dft", "energy_above_hull_meV_per_atom": 62, "magnetic_order": "antiferromagnetic"}, "notes_on_the_results": {"notes": ["In 10²¹ V/m², Vzz comes out as −0.05 (asymmetry 0.68) at Mg2 and −0.09 (asymmetry 0.77) at Mg5. That isn't given as a value, since it changes much with the k-points.", "At Bi, a coarser mesh of k-points changes the gradient by 8%.", "By Löwdin's projections, Bi's p orbital along the axis of Vzz holds 1.56 electrons, and the two across it 1.50 each on average. These counts move charge from anions to cations, so they compare only between sites with like neighbours, and to about 0.03 electron. In our tests an imbalance of under 0.2 electron followed the gradient poorly.", "At Mg1, Mg3, Mg4, Mg6, Mg7 and Mn, a coarser mesh of k-points may change the gradient by up to a quarter, or by 0.04 × 10²¹ V/m² where it is small."]}, "run_times": {"this_property": ["r²SCAN single point with electric field gradients, 2 runs (32 atoms, spin-polarised, 800 eV cutoff): 3.5 min (96 k-points) and 7.5 min (160 k-points) on 16 vCPUs (Intel Xeon).", "r²SCAN single point (32 atoms, 324 k-points, spin-polarised): 6.3 min on 16 vCPUs (Intel Xeon).", "Together these used 4.6 vCPU-hours."]}}